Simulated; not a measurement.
{"formula": "Rb2AcOsO6", "space_group": "Fm-3m", "property": "relaxed structure and formation energy", "method": {"name": "r²SCAN", "program": "dft", "known_error": "On oxides and halides in our tests, it missed measured formation enthalpies by 0.07 eV per atom and volumes by 1% on average."}, "notes": ["A learned potential took the relaxation's first steps, and DFT finished it. No distortion of lower symmetry was looked for, except any that an order of spins or orbitals brings, so the crystal may be unstable against one.", "The values with spin–orbit coupling rest on a further run, with no atom moved and the spins started along c. All the others leave it out.", "The hull is built from a list of measured and predicted phases of these elements, in the same method. Most of those were relaxed by a learned potential and then loosely by DFT, which in a few left the potential's cell as it was.", "In our tests the cohesive energies of 22 transition metals missed by 0.4 eV per atom on average, and a compound carries its elements' errors in proportion.", "The states at the Fermi level are averaged over about 0.1 eV.", "The formation energy is relative to bcc Rb, fcc Ac, hcp Os and O₂ molecules.", "Our list of phases has no other structure of this formula, so none was compared.", "Actinium has no stable isotope, so this crystal is radioactive.", "Without a U, r²SCAN can turn an insulating oxide or halide with moments into a metal.", "The magnetic orders were compared without spin–orbit coupling, which is strong on Os, and can change which is lowest.", "r²SCAN can give a metal moments that are too large, or that the real one lacks, and can choose the wrong order."], "caution": "Some of these results are doubtful; see the notes after them.", "values": {"formation_energy_eV_per_atom": -2.037, "energy_above_hull_meV_per_atom": 16, "cohesive_energy_eV_per_atom": 5.06, "band_gap_eV": 0.0, "states_at_fermi_level_per_eV_per_atom": 0.39, "unenhanced_sommerfeld_coefficient_mJ_per_K2_per_mol_of_atoms": 0.92, "density_g_per_cm3": 6.87, "volume_Å3_per_atom": 16.53, "magnetic_order": "ferromagnetic", "kind_of_order_is_decided_in_this_method": true, "net_moment_μB_per_formula_unit": 0.98, "formation_energy_with_spin_orbit_eV_per_atom": -2.04, "band_gap_with_spin_orbit_eV": 0.0, "states_at_fermi_level_with_spin_orbit_per_eV_per_atom": 0.43, "dimensions_of_bonding": 3, "is_polar": false, "nearest_neighbours_Å": {"Os–O": 1.88, "Ac–O": 2.47, "Rb–O": 3.09}, "neighbours": {"Rb": "12 O at 3.09 Å [RbO₁₂ cuboctahedron]", "Ac": "6 O at 2.47 Å [AcO₆ octahedron]", "Os": "6 O at 1.88 Å [OsO₆ octahedron]", "O": "1 Os at 1.88 Å, 1 Ac at 2.47 Å and 4 Rb at 3.09 Å"}, "shortest_distances_of_other_pairs_Å": {"Rb–Ac": 3.77, "Rb–Os": 3.77}, "lowest_mixture_of_other_formulas": [{"formula": "Rb3OsO5", "space_group": "Cmcm", "share_of_atoms": 0.4, "formation_energy_eV_per_atom": -1.572, "structure_is_by_analogy": true}, {"formula": "Rb2OsO5", "space_group": "P6_3/m", "share_of_atoms": 0.267, "formation_energy_eV_per_atom": -1.496, "structure_is_by_analogy": true}, {"formula": "Ac3Os2O10", "space_group": "C2/m", "share_of_atoms": 0.167, "formation_energy_eV_per_atom": -2.552, "structure_is_by_analogy": true}, {"formula": "Ac2O3", "space_group": "P-3m1", "share_of_atoms": 0.167, "formation_energy_eV_per_atom": -3.6, "structure_is_from": "the Materials Project"}], "energy_above_that_mixture_meV_per_atom": 16}, "structure": {"cell": {"a": 8.712}, "sites": [["Rb", "8c", 0.25, 0.25, 0.25], ["Ac", "4a", 0, 0, 0], ["Os", "4b", 0.5, 0.5, 0.5], ["O", "24e", 0.2838, 0, 0]], "relaxed_in": "r²SCAN", "before_relaxation": {"source": "a calculated one from the Alexandria database", "space_group": "Fm-3m", "cell": {"a": 8.787}, "sites": [["Rb", "8c", 0.25, 0.25, 0.25], ["Ac", "4a", 0, 0, 0], ["Os", "4b", 0.5, 0.5, 0.5], ["O", "24e", 0.2826, 0, 0]]}}, "notes_on_the_results": {"notes": ["Through its 6 O, Ac shares corners with 6 Os. Through its 6 O, Os shares corners with 6 Ac. That count leaves out Rb.", "The relaxed crystal is itself among the listed phases, one from Alexandria.", "The Os ions lie on a symmetry axis and, by a rough count from the net moment, may have their d level partly filled. Uniform strains that split it led to no clearly lower state, but no run started from a Jahn–Teller distortion that alternates from ion to ion. So r²SCAN could have missed a gap that needs such a distortion, or an order of the orbitals or charges."]}, "run_times": {"relaxation_and_ground_state": ["The learned potential PET-MAD, first guess at the structure, which DFT may not use (10 atoms): 16 s on 4 vCPUs (AMD EPYC).", "r²SCAN single point, 10 runs (10 atoms): from 11 s (4×4×4 k-mesh, spin-polarised) to 39 s (8×8×8 k-mesh, spin-polarised) on 4 vCPUs (Intel Xeon), summing to 3.4 min.", "r²SCAN single point, 4 runs (spin-polarised): from 19 s (20 atoms, 108 k-points, light settings) to 63 s (40 atoms, 64 k-points, light settings) on 16 vCPUs (Intel Xeon), summing to 2.5 min.", "r²SCAN relaxation, 3 runs (10 atoms, spin-polarised): from 30 s (6×6×6 k-mesh, 5 steps) to 55 s (8×8×8 k-mesh, 2 steps) on 16 vCPUs (Intel Xeon), summing to 2.3 min.", "r²SCAN single point with band energies (10 atoms, 8×8×8 k-mesh, bands at 68 k-points, spin-polarised): 14 s on 16 vCPUs (Intel Xeon).", "r²SCAN single point with band energies, 2 runs (10 atoms, 8×8×8 k-mesh, spin-polarised): 62 s (bands at 6 k-points) and 64 s (bands at 12 k-points) on 4 vCPUs (Intel Xeon).", "r²SCAN single point with density of states (10 atoms, 5×5×5 k-mesh, 10×10×10 k-mesh for the density of states, spin-polarised): 27 s on 4 vCPUs (Intel Xeon).", "r²SCAN+SOC single point with density of states (10 atoms, 5×5×5 k-mesh, 10×10×10 k-mesh for the density of states): 2.0 min on 16 vCPUs (AMD EPYC).", "Together these used 2.3 vCPU-hours."]}}